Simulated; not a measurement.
{"material": "amorphous Ga₄₆Sn₃₉Mg₁₅ oxide", "family": "amorphous oxide semiconductors", "design": {"base": "Ga", "second": "Mg", "second_percent": 15, "third": "Sn", "third_percent": 39, "fourth": null, "fourth_percent": 0}, "nominal_atomic_percent": {"Ga": 17.56, "Mg": 5.73, "O": 61.83, "Sn": 14.89}, "method": "One cell of this glass, which learned potentials quenched from the melt and DFT then relaxed. One cell's values scatter about the glass's. Springs kept the hot anions from pairing. So fast a quench leaves more disorder than a real glass has, and the composition may really crystallise or unmix. VASP then calculated the cells in r²SCAN+rVV10 at one k-point, without spin. A cell counts as relaxed if no force is over 0.15 eV/Å. A learned potential proposes how the ions follow a strain or a field, and directions in which it slides are pinned. That can leave one cell's modulus a fifth too high. The moduli are Voigt's averages, an upper bound. Neighbours are counted within 1.32 times the cation's usual distance to its three nearest anions, and their means are over the cations. The mean bond length averages each kind of bond's median. The formation energy is from the elements' crystals and molecules, whose runs had their own cutoff and k-meshes, with no correction. The electrons' responses are plain r²SCAN's. The spectrum is of independent electrons on a finer mesh, with the empty bands raised by HSE06's shift. Tauc's line is fitted where α is 30,000 to 200,000 per cm, and no gap is given where it ends well below the cells' lowest transitions. The index is at 633 nm, from ε∞ in a finite field, with that spectrum's dispersion.", "check_against_measurements": {"summary": "Against measurements on dense films and bulk glasses of oxides and oxynitrides, this method's mean error, and its root-mean-square error in a change, were: density 1% low and 5% (45 cases); Young's modulus 18% low and 21% (29 cases); index 1% high and 3% (34 cases); dielectric constant κ 3% low and 37% (76 cases); Tauc gap 13% low and 23% (31 cases, and 1 with no value). Over amorphous materials of all sorts, they were 1% high and 2% for 50 bond lengths, and 1% high and 13% for 53 coordination numbers. No formation energy or thermal conductivity was compared.", "properties": {"density": {"bar": "met", "least_change_taken_as_resolved": "12%"}, "Young's modulus": {"bar": "missed, with an error in a change of 21% (23% among films), against a bar of 11% and 64% for predicting no change", "least_change_taken_as_resolved": "26%"}, "refractive index": {"bar": "missed, with an error in a change of 4.1% among films, against a bar of 3.5% and 19% for predicting no change", "least_change_taken_as_resolved": "7%"}, "dielectric constant κ": {"bar": "missed, with an error in a change of 37% (45% among films), against a bar of 15% and 90% for predicting no change", "least_change_taken_as_resolved": "57%"}, "mean bond length": {"bar": "missed, with an error in a change of 2.7% among films, against a bar of 2% and 22% for predicting no change", "least_change_taken_as_resolved": "4%"}, "mean coordination number": {"bar": "missed, with an error in a change of 13% (15% among films), against a bar of 10% and 69% for predicting no change", "least_change_taken_as_resolved": "17%"}}}, "atoms_in_the_cell": {"Ga": 18, "Mg": 6, "O": 63, "Sn": 15}, "density_g_per_cm3": 5.53, "youngs_modulus_gpa": 129.564, "mean_coordination": 5.103, "mean_bond_length_angstrom": 1.987, "formation_energy_ev_per_atom": -2.001, "static_dielectric_constant": 11.417, "refractive_index": 1.93, "bulk_modulus_gpa": 111.191, "shear_modulus_gpa": 49.611, "electronic_dielectric_constant": 3.594, "hse06_gap_between_levels_at_gamma_ev": 2.825, "failures": [], "structure_from_the_learned_potential": {"cubic_cell_side_angstrom": 10.823, "positions_angstrom": {"Ga": [[3.035, 1.386, 6.425], [3.194, 9.049, 6.532], [9.422, 3.125, 4.745], [5.829, 10.435, 7.65], [9.954, 2.191, 1.528], [2.066, 6.35, 7.544], [9.836, 6.194, 5.739], [8.941, 6.482, 0.398], [1.544, 8.566, 9.983], [7.318, 3.017, 2.264], [10.126, 6.968, 8.418], [1.042, 2.023, 10.157], [6.486, 8.627, 10.231], [0.612, 8.652, 5.121], [3.13, 10.573, 3.838], [8.953, 9.371, 7.327], [3.48, 5.91, 2.683], [10.288, 0.812, 6.388]], "Mg": [[7.906, 2.161, 7.27], [0.773, 6.678, 2.781], [8.717, 9.052, 3.037], [4.842, 1.223, 1.948], [6.958, 4.852, 9.383], [4.172, 6.349, 10.034]], "O": [[3.148, 7.986, 10.631], [9.237, 10.469, 1.758], [4.776, 4.518, 5.412], [3.059, 1.477, 4.507], [0.093, 5.557, 7.158], [8.23, 2.256, 0.783], [0.591, 3.404, 4.826], [7.475, 7.528, 2.952], [1.983, 10.187, 9.273], [9.318, 1.111, 4.754], [6.444, 0.835, 6.457], [4.544, 10.558, 0.659], [5.642, 2.524, 0.667], [6.794, 6.862, 5.514], [8.269, 8.177, 0.247], [0.329, 8.979, 0.508], [9.72, 2.811, 6.68], [5.472, 0.98, 9.0], [4.968, 6.743, 3.419], [1.773, 7.969, 6.8], [0.275, 6.888, 4.66], [2.423, 4.628, 7.051], [4.689, 9.671, 3.313], [7.414, 9.731, 4.376], [7.108, 9.029, 7.478], [2.571, 7.509, 2.454], [8.786, 4.969, 4.989], [2.013, 4.918, 3.02], [1.079, 6.87, 9.186], [3.38, 2.626, 2.023], [9.105, 3.149, 2.898], [0.583, 3.418, 9.014], [0.551, 1.479, 2.669], [3.795, 10.655, 7.194], [2.525, 4.975, 10.514], [2.214, 9.65, 5.053], [6.611, 4.528, 3.085], [4.002, 6.462, 7.926], [1.209, 1.519, 6.83], [7.514, 2.995, 8.946], [4.867, 8.45, 6.051], [0.468, 3.275, 0.737], [6.454, 1.507, 3.027], [6.368, 6.93, 9.335], [2.427, 10.33, 2.154], [10.664, 0.81, 0.043], [7.491, 5.363, 0.57], [4.547, 5.344, 1.216], [6.472, 5.119, 7.369], [9.145, 7.421, 6.934], [4.902, 4.414, 9.472], [8.972, 0.424, 7.668], [9.9, 8.848, 8.919], [9.519, 5.684, 9.611], [5.076, 9.263, 9.029], [3.933, 2.484, 7.467], [5.574, 7.92, 0.93], [7.492, 10.457, 10.205], [10.58, 6.119, 1.171], [2.883, 1.873, 10.188], [10.736, 8.97, 3.354], [7.462, 2.88, 5.335], [10.378, 9.75, 6.127]], "Sn": [[7.304, 0.886, 4.695], [3.891, 3.542, 0.209], [0.55, 4.984, 10.455], [0.439, 10.365, 2.034], [9.39, 9.868, 10.603], [3.822, 8.825, 1.509], [6.005, 8.282, 4.291], [6.945, 1.624, 10.196], [0.711, 3.56, 6.979], [3.798, 0.041, 9.618], [4.457, 4.352, 7.392], [6.721, 4.792, 5.166], [1.89, 2.923, 3.342], [6.32, 6.21, 1.943], [6.014, 7.226, 7.375]]}}, "structure_relaxed_by_dft": {"cubic_cell_side_angstrom": 10.795, "positions_angstrom": {"Ga": [[3.026, 1.388, 6.415], [3.188, 9.023, 6.53], [9.401, 3.126, 4.714], [5.812, 10.393, 7.613], [9.932, 2.173, 1.516], [2.049, 6.326, 7.527], [9.804, 6.176, 5.717], [8.912, 6.444, 0.417], [1.513, 8.553, 9.944], [7.286, 3.029, 2.209], [10.087, 6.934, 8.407], [1.054, 1.989, 10.116], [6.474, 8.615, 10.202], [0.625, 8.628, 5.126], [3.135, 10.558, 3.824], [8.937, 9.345, 7.317], [3.464, 5.898, 2.696], [10.246, 0.821, 6.38]], "Mg": [[7.859, 2.172, 7.237], [0.763, 6.705, 2.771], [8.71, 9.025, 3.049], [4.843, 1.221, 1.927], [6.958, 4.847, 9.36], [4.156, 6.34, 10.008]], "O": [[3.129, 7.974, 10.594], [9.208, 10.446, 1.769], [4.746, 4.505, 5.389], [3.051, 1.497, 4.497], [0.083, 5.534, 7.144], [8.227, 2.239, 0.75], [0.594, 3.391, 4.816], [7.465, 7.507, 2.935], [1.949, 10.207, 9.283], [9.301, 1.109, 4.721], [6.392, 0.824, 6.402], [4.542, 10.536, 0.646], [5.652, 2.538, 0.668], [6.774, 6.841, 5.501], [8.254, 8.143, 0.229], [0.318, 8.942, 0.529], [9.681, 2.811, 6.659], [5.478, 0.971, 8.966], [4.957, 6.735, 3.426], [1.747, 7.965, 6.814], [0.313, 6.854, 4.667], [2.42, 4.604, 7.03], [4.695, 9.651, 3.304], [7.415, 9.697, 4.388], [7.1, 8.993, 7.503], [2.565, 7.51, 2.459], [8.756, 4.963, 4.943], [1.987, 4.906, 3.001], [1.069, 6.832, 9.179], [3.382, 2.618, 2.013], [9.076, 3.158, 2.866], [0.581, 3.404, 8.993], [0.55, 1.464, 2.675], [3.77, 10.636, 7.215], [2.521, 4.965, 10.477], [2.219, 9.641, 5.049], [6.565, 4.516, 3.074], [3.995, 6.456, 7.895], [1.2, 1.511, 6.836], [7.503, 3.004, 8.915], [4.881, 8.468, 6.05], [0.5, 3.25, 0.747], [6.45, 1.496, 2.988], [6.361, 6.896, 9.32], [2.428, 10.312, 2.135], [10.621, 0.8, 0.034], [7.465, 5.306, 0.582], [4.524, 5.344, 1.209], [6.464, 5.092, 7.338], [9.091, 7.391, 6.923], [4.897, 4.411, 9.447], [8.911, 0.433, 7.662], [9.914, 8.826, 8.905], [9.48, 5.637, 9.598], [5.045, 9.223, 9.003], [3.951, 2.471, 7.457], [5.56, 7.904, 0.932], [7.468, 10.423, 10.189], [10.556, 6.081, 1.184], [2.902, 1.876, 10.156], [10.722, 8.924, 3.348], [7.427, 2.871, 5.315], [10.342, 9.732, 6.108]], "Sn": [[7.288, 0.885, 4.659], [3.888, 3.543, 0.208], [0.55, 4.958, 10.435], [0.439, 10.331, 2.037], [9.361, 9.843, 10.585], [3.813, 8.808, 1.497], [5.998, 8.267, 4.281], [6.936, 1.624, 10.153], [0.705, 3.547, 6.962], [3.792, 0.047, 9.581], [4.449, 4.342, 7.377], [6.695, 4.777, 5.143], [1.881, 2.917, 3.318], [6.297, 6.193, 1.933], [6.001, 7.204, 7.363]]}}, "run_times": ["melt and quench on the learned potential PET-MAD-S 1.6 (with VASP's single points, to correct its pressure), 6 runs (97 to 102 atoms): 2,419 to 3,836 s each on 16 vCPUs (AMD EPYC, Intel Xeon).", "r²SCAN+rVV10 relaxation in VASP, 6 runs (97 to 102 atoms): 813 to 3,408 s each on 16 vCPUs (AMD EPYC, Intel Xeon).", "r²SCAN response to a field in VASP, 4 runs (100 to 102 atoms): 2,141 to 2,983 s each on 16 vCPUs (AMD EPYC).", "r²SCAN+rVV10 force constants in VASP, 4 runs (100 to 102 atoms): 1,217 to 1,606 s each on 16 vCPUs (AMD EPYC, Intel Xeon).", "r²SCAN+rVV10 elastic constants in VASP, 6 runs (97 to 102 atoms): 2,007 to 3,333 s each on 16 vCPUs (AMD EPYC, Intel Xeon).", "HSE06 levels in VASP, 4 runs (100 to 102 atoms): 287 to 467 s each on 16 vCPUs (AMD EPYC, Intel Xeon).", "r²SCAN optical spectrum in VASP, 4 runs (100 to 102 atoms): 1,392 to 2,362 s each on 16 vCPUs (AMD EPYC)."]}